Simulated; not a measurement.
{"formula": "Y2Ni4Ge3Si", "space_group": "P-4m2", "property": "relaxed structure and formation energy", "method": {"name": "r²SCAN", "program": "dft", "known_error": "On alloys and other crystals with few anions or none in our tests, it missed measured formation enthalpies by 0.05 eV per atom and volumes by 1.5% on average. Its competing phases and elements may have used any of our builds. Put on one zero, their energies agreed within 0.13 meV per atom in nine of ten, but about one magnetic run in fifty ended in another state."}, "notes": ["A learned potential took the relaxation's first steps, and DFT finished it. No distortion of lower symmetry was looked for, except any that an order of spins or orbitals brings, so the crystal may be unstable against one.", "The hull is built from a list of measured and predicted phases of these elements, in the same method. Most of those were relaxed by a learned potential and then loosely by DFT, which in a few left the potential's cell as it was.", "In our tests the cohesive energies of 22 transition metals missed by 0.4 eV per atom on average, and a compound carries its elements' errors in proportion.", "The states at the Fermi level are averaged over about 0.1 eV.", "A label such as Ni1 counts that element's sites, in the structure's order.", "Our list of phases has no other structure of this formula, so none was compared."], "structure": {"cell": {"a": 4.009, "c": 9.614}, "sites": [["Y", "2g", 0, 0.5, 0.2516], ["Ni", "1a", 0, 0, 0], ["Ni", "1b", 0.5, 0.5, 0], ["Ni", "2g", 0, 0.5, 0.6225], ["Ge", "1c", 0.5, 0.5, 0.5], ["Ge", "2g", 0, 0.5, 0.8677], ["Si", "1d", 0, 0, 0.5]], "relaxed_in": "r²SCAN", "before_relaxation": {"source": "a calculated one from the Alexandria database", "space_group": "P-4m2", "cell": {"a": 4.052, "c": 9.642}, "sites": [["Y", "2g", 0, 0.5, 0.2511], ["Ni", "1a", 0, 0, 0], ["Ni", "1b", 0.5, 0.5, 0], ["Ni", "2g", 0, 0.5, 0.6227], ["Ge", "1c", 0.5, 0.5, 0.5], ["Ge", "2g", 0, 0.5, 0.8682], ["Si", "1d", 0, 0, 0.5]]}}, "values": {"formation_energy_eV_per_atom": -0.749, "energy_above_hull_meV_per_atom": 7, "cohesive_energy_eV_per_atom": 5.07, "band_gap_eV": 0.0, "states_at_fermi_level_per_eV_per_atom": 0.52, "unenhanced_sommerfeld_coefficient_mJ_per_K2_per_mol_of_atoms": 1.22, "density_g_per_cm3": 7.08, "volume_Å3_per_atom": 15.45, "magnetic_order": "none", "dimensions_of_bonding": 3, "is_polar": false, "nearest_neighbours_Å": {"Ni–Ge": 2.33, "Ni–Si": 2.33, "Y–Ge": 3.06}, "neighbours": {"Y": "6 Ge (4 at 3.06 and 2 at 3.12 Å), 8 Ni (4 at 3.08 and 4 at 3.14 Å) and 2 Si at 3.12 Å [1 more Ge at 3.69 Å]", "Ni1 and Ni2": "4 Ge at 2.37 Å, 4 Ni at 2.84 Å and 4 Y at 3.14 Å", "Ni3": "3 Ge (2 at 2.33 and 1 at 2.36 Å), 2 Si at 2.33 Å and 4 Y at 3.08 Å", "Ge1": "4 Ni at 2.33 Å, 4 Si at 2.84 Å and 4 Y at 3.12 Å", "Ge2": "5 Ni (1 at 2.36 and 4 at 2.37 Å) and 4 Y at 3.06 Å", "Si": "4 Ni at 2.33 Å, 4 Ge at 2.84 Å and 4 Y at 3.12 Å"}, "shortest_distances_of_other_pairs_Å": {"Ge–Ge": 3.81}, "lowest_mixture_of_other_formulas": [{"formula": "YNi2Ge2", "space_group": "I4/mmm", "share_of_atoms": 0.5, "formation_energy_eV_per_atom": -0.717, "structure_is_from": "the Materials Project"}, {"formula": "YNi2GeSi", "space_group": "I4mm", "share_of_atoms": 0.5, "formation_energy_eV_per_atom": -0.796, "structure_is_from": "OQMD"}], "energy_above_that_mixture_meV_per_atom": 7}, "notes_on_the_results": {"notes": ["The formation energy is relative to hcp Y (ferromagnetic in r²SCAN, unlike the real metal; the moments lower that metal by about 40 meV per Y atom), ferromagnetic fcc Ni, diamond Ge and diamond Si.", "No lower state came from starting with parallel or opposed spins."]}, "run_times": {"relaxation_and_ground_state": ["The learned potential PET-OMat, first guess at the structure, which DFT may not use (10 atoms): 7 s on 4 vCPUs (Intel Xeon).", "r²SCAN single point, 10 runs: from 7 s (10 atoms, 200 k-points, light settings) to 31 s (20 atoms, 98 k-points, spin-polarised, light settings) on 4 vCPUs (AMD EPYC), summing to 2.8 min.", "r²SCAN single point, 2 runs (20 atoms, spin-polarised, light settings): 26 s (100 k-points) and 38 s (128 k-points) on 16 vCPUs (AMD EPYC).", "r²SCAN relaxation (10 atoms, 256 k-points, 5 steps): 31 s on 4 vCPUs (AMD EPYC).", "r²SCAN relaxation (10 atoms, 576 k-points, 4 steps): 14 s on 16 vCPUs (AMD EPYC).", "r²SCAN single point with band energies (10 atoms, 294 k-points, bands at 148 k-points): 9 s on 16 vCPUs (AMD EPYC).", "Together these used 37 vCPU-minutes."]}}